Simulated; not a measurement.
{"formula": "CaP3", "space_group": "C2/m", "property": "orbital make-up of the electronic states", "method": {"name": "r²SCAN, with Löwdin's projections of the states", "program": "our DFT code", "known_error": "In our tests on 61 crystals, our DFT code and VASP agreed within 0.05 eV on a centre and 1 point on a share nine times in ten, but another choice of orbitals often changes a share by 10 to 60% of itself, and typically moves a centre by 0.1 eV, or by 0.3 for an early metal's d and 0.7 for a metal's p."}, "notes": ["Our DFT code projects the states on free atoms' orbitals, made orthogonal by Löwdin's method, and our own script averages over energy, so counts and shares are approximate.", "A shell's centre is the mean energy of the middle 80% of its filled states, over all its element's atoms, and its marks are the means around their 10% and 90% points. Its count includes its share of the bonds, so a formally empty shell has one too.", "Energies are from the valence-band top, and states are counted down to −17 eV. A shell may have gaps between its marks, so its centre is a mean and needn't be a level. Weight in a distant band can pull a mark far out, and the centre too.", "The shares of the highest filled and the lowest empty state are means over any states that are degenerate with them. Those within 0.3 eV can differ, since a flatter band nearby can outweigh that state.", "The rest of the states lies in shells that aren't named, such as most elements' outer s, or in no orbital, as between the atoms. Most metals' empty p shells aren't projected on, so their neighbours' counts and shares take in part of that weight.", "The empty d shell of Ca is projected on for the shares, and not for the counts.", "The d shell of Ca is wide enough to take in part of the neighbours' states, so its weight in the filled states can be too high."], "caution": "The crystal's structure or ground state is in some doubt; see the notes after the results.", "structure": {"cell": {"a": 11.164, "b": 7.314, "c": 8.319, "beta": 105.99}, "sites": [["Ca", "4i", 0.0433, 0, 0.2334], ["Ca", "4i", 0.2977, 0, 0.7219], ["P", "4i", 0.3223, 0, 0.3392], ["P", "4i", 0.422, 0, 0.1397], ["P", "8j", 0.1013, 0.2554, 0.5205], ["P", "8j", 0.1491, 0.2469, 0.9925]], "relaxed_in": "r²SCAN", "starting_structure": "a guess, made by putting other elements into another crystal's structure, and relaxing or resizing it with learned potentials"}, "values": {"filled_shells": {"P 3p": {"electrons_per_atom": 3.7, "centre_eV": -3.97, "lower_mark_eV": -9.4, "upper_mark_eV": -1.2}}, "shares_within_0.3_eV_of_the_valence_band_top_percent": {"P 3p": 82, "Ca 3d": 11, "the rest": 6}, "shares_within_0.3_eV_of_the_conduction_band_bottom_percent": {"P 3p": 52, "Ca 3d": 24, "the rest": 25}, "shares_of_the_highest_filled_state_percent": {"P 3p": 85, "Ca 3d": 8, "the rest": 7}, "shares_of_the_lowest_empty_state_percent": {"P 3p": 57, "Ca 3d": 17, "the rest": 26}}, "ground_state": {"method": "r²SCAN", "program": "our DFT code", "energy_above_hull_meV_per_atom": 16, "magnetic_order": "none"}, "notes_on_the_results": {"notes": ["The remaining notes are on the crystal's structure and ground state.", "The crystal lies 16 meV per atom above another structure of this formula, one from the Materials Project in space group P-1.", "In r²SCAN, a gap as narrow as this crystal's is often half the real one, or less."]}, "run_times": {"this_property": ["Our DFT code, r²SCAN single point with density of states, 2 runs (16 atoms, 100 k-points, 567-point k-mesh for the density of states): 23 to 26 s each on 16 vCPUs (AMD EPYC).", "Of these, the runs added for the analysis of the shells (methods run: r²SCAN) used 6.1 vCPU-minutes.", "Of these, the runs added for the analysis of the band edges (methods run: r²SCAN) used 6.9 vCPU-minutes.", "A calculation may also rest on runs that weren't added for it."]}}